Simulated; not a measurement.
{"formula": "Sc4Ru2RhIn", "space_group": "R-3m", "property": "optical response and colour of a metal", "method": {"name": "r²SCAN", "program": "dft", "known_error": "In our tests on 21 metals, its reflectance near 633 nm missed the measured one by 4 percentage points in the median, but by 19 to 28 in copper, TiN and AuAl₂, and in an earlier test by 38 in VN."}, "notes": ["The spectrum is that of independent particles, without local fields or spin–orbit coupling. The free electrons' damping isn't calculated, but taken as 0.1 eV. The transitions between bands are smeared by 0.1 eV, and their lifetimes, which would smooth peaks and dips, are left out.", "A reflectance is a flat surface's at normal incidence, and the colour is that of its mirror reflection in daylight. They and ε are means over polarisations. The film is free-standing and has that mean ε, and the sunlight is AM1.5G. The sphere is far smaller than the wavelength, and a value for a range is a mean over photon energy. The dip is the lowest clear local minimum from 390 to 750 nm, and its place is only rough.", "The lowest plasmon is taken as the first energy at which ε₁ rises through zero with an ε₂ under 2, or under 5 if that zero is sharp. The strongest peak of energy loss can lie far higher. Over 8 eV ε₁ often grazes zero, so the plasmon can be many eV wide, and another zero could have counted. Its energy hasn't been tested against measurement."], "values": {"unscreened_plasma_energy_of_free_electrons_eV": 4.08, "polarisation_of_plasmon_and_onset": "none, as they are those of the mean ε", "lowest_plasmon_eV": 13.04, "interband_onset_eV": null, "reflectance_percent": {"450 nm": 38, "550 nm": 42, "633 nm": 50, "650 nm": 51}, "permittivity_at_633_nm": {"ε1": -2.1, "ε2": 13}, "dip_in_reflectance": {"wavelength_nm": 470, "reflectance_percent": 38}, "interband_ε2": {"0.5 eV": 48, "0.75 eV": 68, "1 eV": 53, "1.25 eV": 27, "1.5 eV": 19, "2 eV": 13, "3 eV": 12, "5 eV": 11}, "plasmonic_quality_−ε1/ε2_at_633_nm": 0.16, "colour_CIELAB": {"L*": 72, "a*": 4, "b*": 6, "C*": 7}, "sunlight_absorbed_by_an_opaque_piece_percent": 42, "daylight_through_a_10_nm_film_percent": 37, "width_of_hyperbolic_range_eV": 0.0, "absorption_of_a_small_sphere_in_water_um2_per_um3": {"400 to 700 nm": 17, "700 to 1350 nm": 5.8}, "mean_interband_ε2_from_800_to_2500_nm": 44}, "structure": {"cell": {"a": 4.623, "c": 22.9}, "sites": [["Sc", "6c", 0, 0, 0.1175], ["Sc", "6c", 0, 0, 0.3703], ["Ru", "6c", 0, 0, 0.2492], ["Rh", "3a", 0, 0, 0], ["In", "3b", 0, 0, 0.5]], "relaxed_in": "r²SCAN", "starting_structure": "a calculated one from the Alexandria database"}, "ground_state": {"method": "r²SCAN", "program": "dft", "energy_above_hull_meV_per_atom": 64, "magnetic_order": "none"}, "notes_on_the_results": {"notes": ["The free electrons' plasma energy is 4.08 eV (4.1 across c and 4.0 along c). The mean ε₁ first rises through zero at 0.60 eV, but with an ε₂ of 59 that is too damped to count as a plasmon. The lowest zero that is sharp, or has little loss, is the plasmon at 13.04 eV.", "Up to 8 eV, the mean ε₂ of the transitions between bands has local peaks of 70 at 0.8 eV and 17 at 3.8 eV. It is already over 1 at 0.3 eV, the lowest energy that is looked at, so no onset is given. A clear window, in which it stays under 1 just above the plasmon, is looked for only where the plasmon lies under 5 eV.", "The absorption of a small sphere of it in water has no strong, clear peak between 0.5 and 5 eV, but rises to 48 μm² per μm³ by 5 eV. The sphere's plasmon needs ε₁ near −3.5 and a small ε₂."]}, "run_times": {"this_property": ["r²SCAN single point with independent-particle optics (8 atoms, 500 k-points, 131 bands, k·p interpolation between the k-points): 90 s on 4 vCPUs (AMD EPYC)."]}}